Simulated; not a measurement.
{"formula": "FeCoPd2", "space_group": "Cm", "property": "magnetocrystalline anisotropy and orbital moments", "method": {"name": "r²SCAN with spin–orbit coupling, in the projected form, by second variation, summed by tetrahedra, without the spins' canting", "program": "dft", "known_error": "On 20 ferromagnetic metals in our tests, given their measured structures and orders, it had the measured easy direction for 16 and the anisotropy constant within a factor of two for 10, but another order can reverse its sign. r²SCAN has no unique form for spins that can tilt. On 60 random magnets with small cells, in the DFT code but with smearing, older PAW data and coarser k-meshes, the spin–orbit part in its multicollinear form, which we trust less, differed from the projected form's by a median of 21%, and had the other sign for 6."}, "notes": ["Spin–orbit coupling is added to the collinear state by second variation. In r²SCAN the spin moments within atomic spheres are Fe 3.25, Co 2.15, Pd1 0.33, Pd2 0.34 μB. The magnetic atoms are taken to be those of Fe and Co.", "The anisotropy field is 2K/M, the magnetic hardness is √(K/μ₀M²), and the bound on the energy product is for a coercivity as large as that field.", "The anisotropy is for 0 K, and includes the dipolar energy. We haven't tested the orbital moments against measurements.", "An element's sites are numbered as they come in the structure.", "The remaining notes are on the crystal's structure and ground state.", "r²SCAN puts the magnetic metals Cr, Fe and Co too low in energy beside many of their compounds, so one that has been made can seem unstable, most of all where that element is among its competing phases.", "r²SCAN can give a metal moments that are too large, or that the real one lacks, and can choose the wrong order."], "structure": {"cell": {"a": 9.109, "b": 2.761, "c": 4.5, "beta": 108.5}, "sites": [["Fe", "2a", 0, 0, 0], ["Co", "2a", 0.2876, 0, 0.7162], ["Pd", "2a", 0.532, 0, 0.523], ["Pd", "2a", 0.7549, 0, 0.1961]], "relaxed_in": "r²SCAN", "starting_structure": "a calculated one from the Alexandria database"}, "values": {"anisotropy_constant_MJ_per_m3": 1.56, "anisotropy_energy_meV_per_magnetic_atom": 0.26, "easy_axis": "[−0.23 0 1]", "hard_axis": "b", "direction_is_clear_of_the_k_point_error": true, "anisotropy_field_T": 3.1, "magnetic_hardness_parameter": 1.1, "bound_on_the_energy_product_kJ_per_m3": 321, "spin_magnetisation_T": 1.27, "orbital_moments_μB": {"spins along [−0.23 0 1]": {"Fe": 0.062, "Co": 0.085, "Pd1": 0.027, "Pd2": 0.032}, "spins along [0.72 0 1]": {"Fe": 0.048, "Co": 0.087, "Pd1": 0.036, "Pd2": 0.034}}}, "ground_state": {"method": "r²SCAN", "program": "dft", "energy_above_hull_meV_per_atom": 81, "magnetic_order": "ferromagnetic"}, "notes_on_the_results": {"notes": ["The easiest direction is [−0.23 0 1]. Spins along [0.72 0 1] cost 0.261 meV per magnetic atom more, and along b, the hardest, 0.309. The barrier between the first two is K = 1.56 MJ/m³, to within about 0.07 from the k-points and how they are summed.", "In meV per magnetic atom, the energy along [0.72 0 1] less that along [−0.23 0 1] is made of +0.299 from spin–orbit coupling in second variation with smearing, −0.004 from removing the smearing and −0.034 from the dipolar fields between the atoms (without a sample's shape). Half the change in each element's spin–orbit energy is Fe +0.120, Co +0.027, Pd +0.153. That splits what two elements cause together equally between them, and would add up to the first part if second order were exact.", "Orbital moments are means over a site's atoms, projected on orthogonalised (Löwdin) atomic orbitals, in second variation, and positive where parallel to the atom's spin.", "The dipolar part is summed over the spin density of the run without spin–orbit coupling. It leaves out each atom's field on itself, taking an atom to be all the points that lie nearest to it. With touching spheres as the atoms, it would be −0.033 meV per magnetic atom, in place of −0.034.", "In its projected form, r²SCAN sees the spin density only along the direction that is being tested, so a tilt of the spins away from that direction has no exchange field. Symmetry lets the spins cant when they lie along some of these directions. The projected form leaves out the energy of that canting, which can exceed the whole anisotropy, and reverse its sign.", "The finest k-mesh has 21,168 points. The directions' energies are summed on it by tetrahedra, which have no smearing but converge more slowly with the k-mesh. The density, the spin and orbital moments and the elements' shares have a Gaussian smearing of 0.1 eV. The PAW data and the cutoff, of 561 eV, are the defaults of the DFT code."]}, "run_times": {"this_property": ["r²SCAN single point (4 atoms, 784 k-points, spin-polarised): 48 s on 4 vCPUs (Intel Xeon).", "NumPy and SciPy, dipolar sum over the spin density: 2 s on 4 vCPUs (Intel Xeon).", "r²SCAN single point with force-theorem magnetic anisotropy, continued from the converged state, 2 runs (4 atoms, 784 k-points, spin-polarised): 6.6 min (6,272-point k-mesh for the non-self-consistent bands) and 16 min (21,168-point k-mesh for the non-self-consistent bands) on 4 vCPUs (Intel Xeon).", "Together these used 92 vCPU-minutes."]}}